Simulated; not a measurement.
{"material": "amorphous BeHfO₃ on 4H-SiC", "family": "amorphous insulators on GaN and silicon carbide", "design": {"channel": "4H-SiC", "host": "Hf", "guest": "Be", "share": 0.5, "nitrogen": 0}, "what": "one cell of amorphous BeHfO₃", "formula": "Be23Hf23O69", "method": "Quenched from the melt with the learned potential PET-MAD, which also gave the vibrations, and relaxed with its cell in r²SCAN (our DFT code). The gap with vibrations is from one snapshot, so its difference from the gap at rest is noisy. A gap is at Γ. It passes over one filled level for every 20 anions, and up to as many empty ones that are spread over fewer than ten atoms. The optical permittivity is from r²SCAN in VASP.", "check_against_measurements": {"summary": "Barriers for holes were compared with 18 photoemission values from three groups, mostly of simple oxides on GaN. A change of insulator within one group's values was 0.63 eV off, against 1.03 eV for predicting no change, but among the metal oxides alone it was hardly better than predicting no change. Barriers for electrons failed the same check (1.6 eV off, no better than no change), and oxynitrides, the interface's own dipole and the other properties are unchecked.", "properties": {"barrier for holes": {"bar": "missed, with an error in a change of 0.63 eV, where 0.5 was allowed and predicting no change gives 1.03", "least_change_taken_as_resolved": "0.65 eV"}}, "failed": {"barrier for electrons": "an error in a change of 1.63 eV, against a bar of 0.50 and 1.60 for predicting no change"}}, "known_limit": "Against 12 measured cases on GaN and SiC, ten of this method's conduction edges were within about 0.8 eV, as often high as low. MgO's was about 3 eV too low, and that of an oxide of Al and Ti 1.5 eV too high. So a change in the barrier for electrons between insulators was no better than predicting none.", "caveats": ["By our own rule, a cell is partly crystallised if its cations' strongest Bragg peak is over half a perfect crystal's. Glassy ones have 0.15 to 0.4 of it, and some lie between.", "The hybrid's gaps of these glasses can miss those of real films by about 2 eV either way. Silica's is 9.9 eV against a measured 8.9 (Afanas'ev and Stesmans, 2000), and MgO's barriers on GaN are 2.3 eV for holes and 0.1 for electrons, against a measured 1.2 and 2.8 (Supardan and colleagues, 2019)."], "quench_ps": 14.7, "partly_crystallised": false, "density_g_cm3": 6.843, "optical_permittivity_zz": 3.527, "gap_ev": {"r2scan": 4.85, "hse06": 5.979, "dielectric_dependent_pbe0": 7.061, "dielectric_dependent_pbe0_with_vibrations": 6.503}, "cations": {"Be": {"anions_around": 3.826, "median_bond_angstrom": 1.612}, "Hf": {"anions_around": 6.435, "median_bond_angstrom": 2.112}}, "largest_force_left_ev_angstrom": 0.029, "structure_from_learned_potential": {"lattice_angstrom": [[10.96, 0.0, 0.0], [0.0, 10.96, 0.0], [0.0, 0.0, 10.96]], "sites_fractional": [["Hf", 0.1439, 0.253, 0.4402], ["Be", 0.5783, 0.8892, 0.6278], ["Be", 0.8106, 0.3908, 0.1326], ["Be", 0.2625, 0.7576, 0.6239], ["Hf", 0.8448, 0.3093, 0.4064], ["O", 0.5529, 0.5821, 0.4253], ["O", 0.7081, 0.1177, 0.0558], ["O", 0.0209, 0.9752, 0.6262], ["Hf", 0.5277, 0.121, 0.0509], ["Hf", 0.204, 0.7444, 0.8996], ["O", 0.5265, 0.5882, 0.1198], ["O", 0.5698, 0.305, 0.5821], ["Be", 0.5913, 0.679, 0.022], ["O", 0.6937, 0.3485, 0.8185], ["O", 0.5954, 0.1408, 0.7478], ["O", 0.9544, 0.8591, 0.1656], ["O", 0.8177, 0.9725, 0.29], ["O", 0.2935, 0.6653, 0.0403], ["O", 0.5015, 0.2974, 0.0074], ["Be", 0.0025, 0.1061, 0.6942], ["O", 0.4758, 0.976, 0.673], ["Hf", 0.8685, 0.8957, 0.7473], ["Be", 0.2809, 0.7912, 0.1208], ["Be", 0.3441, 0.9547, 0.7443], ["O", 0.521, 0.9946, 0.9265], ["O", 0.4054, 0.8604, 0.1061], ["Hf", 0.0054, 0.396, 0.6789], ["O", 0.8068, 0.723, 0.3328], ["O", 0.9039, 0.2864, 0.7787], ["Be", 0.9855, 0.8707, 0.5322], ["O", 0.963, 0.5835, 0.6513], ["Hf", 0.5551, 0.4325, 0.8904], ["Be", 0.2445, 0.167, 0.123], ["O", 0.5608, 0.7666, 0.2807], ["O", 0.528, 0.7582, 0.9207], ["O", 0.3462, 0.3119, 0.6982], ["O", 0.9167, 0.0863, 0.1051], ["Hf", 0.8528, 0.6305, 0.9926], ["O", 0.0603, 0.8508, 0.8144], ["Hf", 0.7735, 0.9461, 0.1031], ["O", 0.3264, 0.8726, 0.8689], ["Be", 0.8553, 0.5981, 0.7464], ["O", 0.8173, 0.7209, 0.8218], ["Be", 0.8907, 0.8353, 0.3015], ["Hf", 0.6649, 0.0315, 0.3852], ["O", 0.313, 0.7151, 0.4909], ["O", 0.2588, 0.2448, 0.9957], ["O", 0.8413, 0.3234, 0.0165], ["O", 0.7959, 0.2909, 0.232], ["Hf", 0.3532, 0.0849, 0.3385], ["Be", 0.1213, 0.8882, 0.6805], ["O", 0.6572, 0.5778, 0.9248], ["O", 0.2018, 0.4184, 0.3696], ["O", 0.1821, 0.764, 0.2335], ["O", 0.8662, 0.8044, 0.578], ["O", 0.6729, 0.8928, 0.7445], ["Be", 0.4406, 0.8698, 0.9613], ["Hf", 0.7437, 0.2242, 0.6856], ["O", 0.7587, 0.1623, 0.478], ["O", 0.107, 0.7706, 0.5754], ["O", 0.0219, 0.6716, 0.0274], ["O", 0.3827, 0.1117, 0.1596], ["O", 0.2633, 0.6679, 0.7397], ["O", 0.0051, 0.3833, 0.4802], ["O", 0.7364, 0.5996, 0.644], ["Hf", 0.0397, 0.9914, 0.9784], ["O", 0.1706, 0.5075, 0.5876], ["O", 0.5125, 0.5189, 0.7189], ["Be", 0.4919, 0.8747, 0.2138], ["Hf", 0.8609, 0.6372, 0.4878], ["Be", 0.8227, 0.2011, 0.0885], ["O", 0.0858, 0.2222, 0.6326], ["O", 0.7598, 0.4956, 0.3976], ["O", 0.5914, 0.9896, 0.2064], ["O", 0.7917, 0.5291, 0.1401], ["O", 0.7198, 0.7531, 0.083], ["O", 0.1347, 0.0721, 0.1228], ["Be", 0.0682, 0.7706, 0.1249], ["Hf", 0.303, 0.4865, 0.7299], ["Be", 0.0821, 0.6284, 0.5791], ["Hf", 0.0173, 0.0332, 0.2623], ["O", 0.3029, 0.18, 0.495], ["O", 0.8834, 0.5046, 0.8557], ["O", 0.0033, 0.8765, 0.3886], ["Hf", 0.1962, 0.8295, 0.3971], ["O", 0.6204, 0.8961, 0.4889], ["O", 0.1467, 0.4048, 0.8003], ["O", 0.3821, 0.8979, 0.3539], ["O", 0.0713, 0.103, 0.8393], ["O", 0.5095, 0.1165, 0.4306], ["O", 0.2584, 0.8981, 0.6472], ["O", 0.8647, 0.9324, 0.938], ["Be", 0.5704, 0.0062, 0.7894], ["Be", 0.2629, 0.3767, 0.2504], ["Be", 0.3497, 0.3591, 0.0205], ["Hf", 0.6243, 0.7054, 0.7774], ["O", 0.3245, 0.0994, 0.7634], ["O", 0.1786, 0.0171, 0.3663], ["O", 0.235, 0.233, 0.2633], ["O", 0.0327, 0.6126, 0.4323], ["O", 0.368, 0.4586, 0.9058], ["O", 0.5253, 0.7496, 0.6304], ["O", 0.7976, 0.3751, 0.5839], ["Be", 0.8356, 0.3656, 0.8805], ["Be", 0.38, 0.5646, 0.0997], ["O", 0.988, 0.1844, 0.3609], ["O", 0.3293, 0.436, 0.1434], ["Be", 0.1137, 0.4936, 0.4476], ["Hf", 0.6654, 0.6175, 0.2553], ["Hf", 0.4446, 0.1671, 0.6253], ["Hf", 0.4861, 0.7563, 0.4496], ["Hf", 0.211, 0.224, 0.8188], ["Hf", 0.6262, 0.4734, 0.5629], ["O", 0.1559, 0.859, 0.0386], ["O", 0.8501, 0.076, 0.712]]}, "structure_after_r2scan": {"lattice_angstrom": [[10.953, -0.063, 0.008], [-0.063, 11.144, 0.292], [0.008, 0.292, 10.777]], "sites_fractional": [["Hf", 0.1418, 0.2548, 0.4346], ["Be", 0.5808, 0.8964, 0.6252], ["Be", 0.7819, 0.3797, 0.142], ["Be", 0.2628, 0.7561, 0.6271], ["Hf", 0.8417, 0.3102, 0.4104], ["O", 0.5558, 0.5922, 0.4337], ["O", 0.7094, 0.1058, 0.0274], ["O", 0.022, 0.9718, 0.6237], ["Hf", 0.5261, 0.1147, 0.0433], ["Hf", 0.2054, 0.7395, 0.9025], ["O", 0.523, 0.5925, 0.1327], ["O", 0.5744, 0.3071, 0.5754], ["Be", 0.5874, 0.674, 0.0246], ["O", 0.6933, 0.3554, 0.8087], ["O", 0.5972, 0.1414, 0.7518], ["O", 0.9583, 0.8672, 0.1649], ["O", 0.8175, 0.9759, 0.2878], ["O", 0.2936, 0.6639, 0.0501], ["O", 0.5028, 0.2926, 0.0024], ["Be", 0.0093, 0.0993, 0.6937], ["O", 0.4792, 0.9812, 0.6689], ["Hf", 0.8717, 0.8948, 0.7481], ["Be", 0.2807, 0.79, 0.1247], ["Be", 0.3453, 0.9542, 0.7393], ["O", 0.5178, 0.9897, 0.9242], ["O", 0.4041, 0.8612, 0.1068], ["Hf", 0.0053, 0.3912, 0.6742], ["O", 0.8088, 0.7295, 0.3325], ["O", 0.905, 0.2898, 0.7924], ["Be", 0.9866, 0.8678, 0.5333], ["O", 0.9663, 0.5777, 0.6563], ["Hf", 0.5539, 0.4312, 0.8831], ["Be", 0.2446, 0.1655, 0.1187], ["O", 0.5636, 0.7754, 0.2804], ["O", 0.5296, 0.7584, 0.9216], ["O", 0.351, 0.3123, 0.6975], ["O", 0.9166, 0.0868, 0.0937], ["Hf", 0.8507, 0.6262, 0.0036], ["O", 0.0621, 0.8442, 0.8153], ["Hf", 0.7724, 0.9416, 0.1], ["O", 0.3281, 0.8659, 0.8653], ["Be", 0.8578, 0.5969, 0.7534], ["O", 0.8198, 0.7194, 0.8246], ["Be", 0.8917, 0.8423, 0.3029], ["Hf", 0.6682, 0.0472, 0.381], ["O", 0.3163, 0.7185, 0.4955], ["O", 0.2607, 0.2447, 0.9905], ["O", 0.8227, 0.3202, 0.0247], ["O", 0.7537, 0.2957, 0.2563], ["Hf", 0.3516, 0.0896, 0.3396], ["Be", 0.123, 0.8851, 0.6805], ["O", 0.6488, 0.5749, 0.929], ["O", 0.2008, 0.4196, 0.3601], ["O", 0.1831, 0.7655, 0.2417], ["O", 0.8669, 0.803, 0.5812], ["O", 0.6761, 0.8967, 0.7439], ["Be", 0.4407, 0.8662, 0.9609], ["Hf", 0.7502, 0.2205, 0.693], ["O", 0.7623, 0.1601, 0.4913], ["O", 0.1068, 0.7682, 0.5755], ["O", 0.0163, 0.6716, 0.0459], ["O", 0.381, 0.111, 0.157], ["O", 0.2596, 0.662, 0.7439], ["O", 0.0084, 0.3845, 0.4737], ["O", 0.7392, 0.5967, 0.6528], ["Hf", 0.0425, 0.9818, 0.982], ["O", 0.1729, 0.5087, 0.5798], ["O", 0.5072, 0.5173, 0.71], ["Be", 0.4898, 0.8818, 0.2151], ["Hf", 0.8627, 0.6406, 0.4906], ["Be", 0.8234, 0.1846, 0.0471], ["O", 0.082, 0.2198, 0.6303], ["O", 0.7605, 0.5046, 0.407], ["O", 0.5917, 0.9973, 0.2009], ["O", 0.7815, 0.5196, 0.1481], ["O", 0.7194, 0.747, 0.0857], ["O", 0.1363, 0.0685, 0.12], ["Be", 0.0688, 0.7706, 0.1343], ["Hf", 0.304, 0.4854, 0.7231], ["Be", 0.0842, 0.6256, 0.5757], ["Hf", 0.015, 0.0405, 0.2625], ["O", 0.3022, 0.1852, 0.4933], ["O", 0.8798, 0.5068, 0.8706], ["O", 0.0036, 0.8804, 0.3888], ["Hf", 0.1983, 0.8353, 0.4008], ["O", 0.6228, 0.9077, 0.484], ["O", 0.1484, 0.3961, 0.7943], ["O", 0.3834, 0.9054, 0.3541], ["O", 0.078, 0.0934, 0.8373], ["O", 0.5104, 0.1228, 0.4263], ["O", 0.2597, 0.8958, 0.6425], ["O", 0.8664, 0.9248, 0.9384], ["Be", 0.5708, 0.0057, 0.7875], ["Be", 0.2616, 0.3746, 0.2437], ["Be", 0.3507, 0.3578, 0.016], ["Hf", 0.6295, 0.7101, 0.7799], ["O", 0.3244, 0.0959, 0.7588], ["O", 0.1766, 0.0219, 0.3693], ["O", 0.2319, 0.2338, 0.2569], ["O", 0.032, 0.6139, 0.4307], ["O", 0.3677, 0.4582, 0.9015], ["O", 0.5293, 0.7586, 0.6333], ["O", 0.8072, 0.3715, 0.5879], ["Be", 0.8313, 0.3713, 0.8844], ["Be", 0.3811, 0.5637, 0.106], ["O", 0.9838, 0.1913, 0.3528], ["O", 0.3342, 0.4315, 0.1377], ["Be", 0.1139, 0.4947, 0.4397], ["Hf", 0.6643, 0.6235, 0.2602], ["Hf", 0.4475, 0.1728, 0.621], ["Hf", 0.4893, 0.7627, 0.4512], ["Hf", 0.2137, 0.2195, 0.8133], ["Hf", 0.6319, 0.4737, 0.5674], ["O", 0.16, 0.853, 0.0399], ["O", 0.8605, 0.0777, 0.7196]]}, "run_times": ["r²SCAN and HSE06 on the channel's crystal in our DFT code (8 atoms): 8 s on 16 vCPUs (Intel Xeon).", "melt, quench and vibrations of the glass with PET-MAD, 6 runs (115 atoms): 3,082 to 3,896 s each on 4 vCPUs (AMD EPYC).", "r²SCAN relaxation of the glass in our DFT code, 6 runs (115 atoms): 161 to 520 s each on 16 vCPUs (AMD EPYC, Intel Xeon).", "levels of the glass in our DFT code, once with HSE06 and twice with dielectric-dependent PBE0, 6 runs (115 atoms): 367 to 739 s each on 16 vCPUs (AMD EPYC, Intel Xeon).", "melt and quench of the insulator on the channel with PET-MAD, 10 runs (290 atoms): 1,060 to 2,230 s each on 16 vCPUs (AMD EPYC, Intel Xeon).", "r²SCAN relaxation of the stack in our DFT code, 10 runs (386 atoms): 201 to 643 s each on 16 vCPUs (AMD EPYC, Intel Xeon)."]}